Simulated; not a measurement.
{"formula": "Ag2SnSe3", "space_group": "Imm2", "property": "Bader charges", "method": {"name": "r²SCAN+rVV10, with Bader's analysis of the density", "program": "our DFT code", "known_error": "In our tests on over 100 crystals, our DFT code's and VASP's mean charges of an element differed by 0.01 e in the median, and by about 0.3 e at most, in perchlorates, where our DFT code's match a calculation with all the electrons."}, "notes": ["A Bader charge is not an oxidation state: in a salt it's usually smaller, and in an alloy it also counts how the atoms share the space.", "Our own script averages the atoms' charges, and gives any maximum of the density on a bond between two like atoms of a non-metal or metalloid to those atoms.", "Electrons between the atoms, as in an electride, count as an atom's unless the density has a maximum there.", "The values leave out spin–orbit coupling.", "The remaining notes are on the crystal's structure and ground state.", "r²SCAN+rVV10 puts Cu's and Ag's filled d levels too high, so such a compound's gap is typically 0.6 to 1.1 eV too narrow, and can close."], "caution": "The crystal's structure or ground state is in some doubt; see the notes after the results.", "structure": {"cell": {"a": 4.211, "b": 12.637, "c": 6.164}, "sites": [["Ag", "4d", 0, 0.3357, 0], ["Sn", "2a", 0, 0, 0.0333], ["Se", "2b", 0, 0.5, 0.2702], ["Se", "4d", 0, 0.1678, 0.2505]], "relaxed_in": "r²SCAN+rVV10", "starting_structure": "a calculated one from the Open Quantum Materials Database"}, "values": {"mean_charges_e": {"Ag": 0.33, "Sn": 1.23, "Se": -0.63}, "mean_basin_volumes_Å3": {"Ag": 23.7, "Sn": 22.3, "Se": 31.5}}, "ground_state": {"method": "r²SCAN+rVV10", "program": "our DFT code", "energy_above_hull_meV_per_atom": 34, "magnetic_order": "none"}, "notes_on_the_results": {"notes": ["The remaining notes are on the crystal's structure and ground state.", "Another structure of this formula, one built by analogy in space group Cc, lies 16 meV per atom below the crystal."]}, "run_times": {"this_property": ["Our DFT code, r²SCAN+rVV10 single point with Bader charges (6 atoms, 540 k-points): 51 s on 4 vCPUs (Intel Xeon)."]}}